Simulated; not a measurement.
{"formula": "Ba3Au2Zn2", "space_group": "Immm", "property": "plasma frequency and Fermi velocity", "method": {"name": "r²SCAN", "program": "The DFT code and BoltzTraP2 26.3.1", "known_error": "In our tests on 28 metals, its plasma frequencies missed the measured ones by 13% in the median and were mostly too high, most of all in the magnets Fe and FeSn, at 1.7 and 2.6 times the measured."}, "notes": ["BoltzTraP2 interpolated the bands from 192 irreducible k-points. The sums over the Fermi surface are at 300 K, without spin–orbit coupling. The plasma frequency is Drude's, unscreened. All electrons are taken to have one mean free path λ, which isn't calculated. Correlations that make electrons heavier are left out."], "structure": {"cell": {"a": 4.653, "b": 4.594, "c": 20.683}, "sites": [["Ba", "2a", 0, 0, 0], ["Ba", "4j", 0.5, 0, 0.3172], ["Au", "4j", 0.5, 0, 0.1336], ["Zn", "4i", 0, 0, 0.4364]], "relaxed_in": "r²SCAN", "starting_structure": "a calculated one from the Alexandria database"}, "values": {"plasma_frequency_eV": 3.17, "rms_fermi_velocity_1e5_m_per_s": 4.22, "resistivity_times_mean_free_path_1e-16_ohm_m2": 23.0, "lowest_plasma_frequency_eV": 2.68, "highest_plasma_frequency_eV": 3.7, "resistivity_times_mean_free_path_along_best_axis_1e-16_ohm_m2": 18.4, "resistivity_times_mean_free_path_along_worst_axis_1e-16_ohm_m2": 31.2}, "ground_state": {"method": "r²SCAN", "program": "dft", "energy_above_hull_meV_per_atom": 16, "magnetic_order": "none"}, "notes_on_the_results": {"notes": ["The plasma frequency is 3.70 eV along b, 3.06 along a and 2.68 along c, with a root mean square of 3.17. On their own k-mesh, these sums have 0.68 states per eV and atom at the Fermi level.", "The resistivity times λ is 18.4 × 10⁻¹⁶ Ω m² along b, 22.9 along a and 31.2 along c, with a harmonic mean of 23.0."]}, "run_times": {"this_property": ["r²SCAN single point with band energies (7 atoms, 200 k-points, bands at 73 k-points): 17 s on 4 vCPUs (AMD EPYC).", "r²SCAN single point with band energies, 2 runs (7 atoms, 200 k-points): 12 s (bands at 192 k-points) and 15 s (bands at 320 k-points) on 16 vCPUs (AMD EPYC).", "BoltzTraP2, band interpolation and Boltzmann transport, 2 runs (7 atoms, 6 bands): 3 s (73 irreducible k-points) and 4 s (192 irreducible k-points) on 4 vCPUs (Intel Xeon).", "Together these used 8.8 vCPU-minutes."]}}